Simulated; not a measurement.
{"formula": "CuB2S4O16", "space_group": "P-1", "property": "infrared spectrum", "method": {"name": "r²SCAN, from the harmonic vibrations at Γ and the Born charges, with those charges from Berry phases, and with the electronic permittivity in HSE06", "program": "dft", "known_error": "In our tests of r²SCAN on 200 measured infrared and Raman lines of 41 crystals, half of the frequencies were within 1.6% and nine in ten within 7%, soft ones worst, but no intensity was compared with a measurement; none of those tests was on a magnet."}, "notes": ["In our tests HSE06's electronic permittivity was 5% below the measured one in MnO, and 7 to 25% below PBEsol+U's in four oxides.", "By symmetry, the optical modes are 33Ag, seen in Raman spectra alone; and 33Au, seen in infrared spectra alone.", "Only a few kinds of bond are examined in naming a mode's motion, so it may also stretch others.", "The lines are at their harmonic, transverse frequencies. Stability away from Γ wasn't calculated. Intensities are areas, averaged over directions and for a mole of the formula as it's written. A relative one has the largest as 100, and is null where symmetry forbids the line. Only the main shares of the kinetic energy are given.", "The remaining notes are on the crystal's structure and ground state.", "r²SCAN can choose the wrong magnetic order, or give one to a crystal that really has none."], "caution": "Some of these results are doubtful; see the notes after them.", "values": {"infrared_active_lines": 33, "strongest_line_cm-1": 1012, "its_intensity_km_per_mol": 4066, "total_intensity_km_per_mol": 18215, "highest_polar_longitudinal_frequency_cm-1": 1421, "lines": [{"frequency_cm-1": 74, "symmetry": "Ag", "relative_intensity": null, "raman_active": true, "kinetic_energy": "O 85%"}, {"frequency_cm-1": 89, "symmetry": "Au", "relative_intensity": 0, "raman_active": false, "kinetic_energy": "O 60%, Cu 30%"}, {"frequency_cm-1": 94, "symmetry": "Ag", "relative_intensity": null, "raman_active": true, "kinetic_energy": "O 80%, S 20%"}, {"frequency_cm-1": 104, "symmetry": "Ag", "relative_intensity": null, "raman_active": true, "kinetic_energy": "O 90%"}, {"frequency_cm-1": 112, "symmetry": "Au", "relative_intensity": 0, "raman_active": false, "kinetic_energy": "O 82%"}, {"frequency_cm-1": 123, "symmetry": "Ag", "relative_intensity": null, "raman_active": true, "kinetic_energy": "O 87%"}, {"frequency_cm-1": 141, "symmetry": "Au", "relative_intensity": 2, "raman_active": false, "kinetic_energy": "Cu 54%, O 38%"}, {"frequency_cm-1": 146, "symmetry": "Ag", "relative_intensity": null, "raman_active": true, "kinetic_energy": "O 85%"}, {"frequency_cm-1": 152, "symmetry": "Au", "relative_intensity": 0, "raman_active": false, "kinetic_energy": "O 82%"}, {"frequency_cm-1": 172, "symmetry": "Ag", "relative_intensity": null, "raman_active": true, "kinetic_energy": "O 85%"}, {"frequency_cm-1": 187, "symmetry": "Au", "relative_intensity": 1, "raman_active": false, "kinetic_energy": "Cu 55%, O 33%"}, {"frequency_cm-1": 208, "symmetry": "Au", "relative_intensity": 0, "raman_active": false, "kinetic_energy": "O 78%, S 17%"}, {"frequency_cm-1": 210, "symmetry": "Ag", "relative_intensity": null, "raman_active": true, "kinetic_energy": "O 70%, S 29%"}, {"frequency_cm-1": 224, "symmetry": "Au", "relative_intensity": 4, "raman_active": false, "kinetic_energy": "Cu 49%, O 40%"}, {"frequency_cm-1": 240, "symmetry": "Ag", "relative_intensity": null, "raman_active": true, "kinetic_energy": "O 72%, S 27%"}, {"frequency_cm-1": 264, "symmetry": "Ag", "relative_intensity": null, "raman_active": true, "kinetic_energy": "O 71%, S 28%"}, {"frequency_cm-1": 273, "symmetry": "Au", "relative_intensity": 0, "raman_active": false, "kinetic_energy": "O 89%"}, {"frequency_cm-1": 310, "symmetry": "Au", "relative_intensity": 0, "raman_active": false, "kinetic_energy": "O 85%"}, {"frequency_cm-1": 320, "symmetry": "Au", "relative_intensity": 1, "raman_active": false, "kinetic_energy": "O 84%"}, {"frequency_cm-1": 322, "symmetry": "Ag", "relative_intensity": null, "raman_active": true, "kinetic_energy": "O 92%"}, {"frequency_cm-1": 331, "symmetry": "Ag", "relative_intensity": null, "raman_active": true, "kinetic_energy": "O 77%, S 18%"}, {"frequency_cm-1": 350, "symmetry": "Au", "relative_intensity": 0, "raman_active": false, "kinetic_energy": "O 79%"}, {"frequency_cm-1": 377, "symmetry": "Ag", "relative_intensity": null, "raman_active": true, "kinetic_energy": "O 83%, S 16%"}, {"frequency_cm-1": 389, "symmetry": "Au", "relative_intensity": 0, "raman_active": false, "kinetic_energy": "O 89%"}, {"frequency_cm-1": 412, "symmetry": "Ag", "relative_intensity": null, "raman_active": true, "kinetic_energy": "O 87%"}, {"frequency_cm-1": 418, "symmetry": "Au", "relative_intensity": 2, "raman_active": false, "kinetic_energy": "O 94%"}, {"frequency_cm-1": 443, "symmetry": "Au", "relative_intensity": 0, "raman_active": false, "kinetic_energy": "O 84%"}, {"frequency_cm-1": 450, "symmetry": "Ag", "relative_intensity": null, "raman_active": true, "kinetic_energy": "O 88%"}, {"frequency_cm-1": 477, "symmetry": "Ag", "relative_intensity": null, "raman_active": true, "kinetic_energy": "O 82%"}, {"frequency_cm-1": 507, "symmetry": "Au", "relative_intensity": 3, "raman_active": false, "kinetic_energy": "O 77%"}, {"frequency_cm-1": 523, "symmetry": "Ag", "relative_intensity": null, "raman_active": true, "kinetic_energy": "O 76%, S 16%"}, {"frequency_cm-1": 528, "symmetry": "Au", "relative_intensity": 32, "raman_active": false, "kinetic_energy": "O 67%, S 23%"}, {"frequency_cm-1": 532, "symmetry": "Ag", "relative_intensity": null, "raman_active": true, "kinetic_energy": "O 67%, S 22%"}, {"frequency_cm-1": 552, "symmetry": "Au", "relative_intensity": 7, "raman_active": false, "kinetic_energy": "O 68%, S 25%"}, {"frequency_cm-1": 556, "symmetry": "Ag", "relative_intensity": null, "raman_active": true, "kinetic_energy": "O 75%, S 23%"}, {"frequency_cm-1": 561, "symmetry": "Au", "relative_intensity": 6, "raman_active": false, "kinetic_energy": "O 80%, S 17%"}, {"frequency_cm-1": 594, "symmetry": "Au", "relative_intensity": 2, "raman_active": false, "kinetic_energy": "O 78%, S 19%"}, {"frequency_cm-1": 600, "symmetry": "Ag", "relative_intensity": null, "raman_active": true, "kinetic_energy": "O 71%, S 27%"}, {"frequency_cm-1": 610, "symmetry": "Au", "relative_intensity": 11, "raman_active": false, "kinetic_energy": "O 79%"}, {"frequency_cm-1": 614, "symmetry": "Ag", "relative_intensity": null, "raman_active": true, "kinetic_energy": "O 75%, S 22%"}, {"frequency_cm-1": 632, "symmetry": "Ag", "relative_intensity": null, "raman_active": true, "kinetic_energy": "O 75%, S 16%"}, {"frequency_cm-1": 637, "symmetry": "Au", "relative_intensity": 3, "raman_active": false, "kinetic_energy": "O 69%, S 22%"}, {"frequency_cm-1": 701, "symmetry": "Ag", "relative_intensity": null, "raman_active": true, "kinetic_energy": "O 83%, S 15%"}, {"frequency_cm-1": 726, "symmetry": "Au", "relative_intensity": 3, "raman_active": false, "kinetic_energy": "O 62%, S 36%"}, {"frequency_cm-1": 848, "symmetry": "Ag", "relative_intensity": null, "raman_active": true, "kinetic_energy": "B 47%, O 47%"}, {"frequency_cm-1": 855, "symmetry": "Au", "relative_intensity": 5, "raman_active": false, "kinetic_energy": "B 50%, O 41%"}, {"frequency_cm-1": 885, "symmetry": "Ag", "relative_intensity": null, "raman_active": true, "kinetic_energy": "O 65%, B 31%", "motion": "stretches B–O"}, {"frequency_cm-1": 889, "symmetry": "Au", "relative_intensity": 14, "raman_active": false, "kinetic_energy": "O 55%, B 41%"}, {"frequency_cm-1": 898, "symmetry": "Au", "relative_intensity": 91, "raman_active": false, "kinetic_energy": "O 69%, B 27%", "motion": "stretches B–O"}, {"frequency_cm-1": 918, "symmetry": "Ag", "relative_intensity": null, "raman_active": true, "kinetic_energy": "O 77%", "motion": "stretches S–O and B–O"}, {"frequency_cm-1": 955, "symmetry": "Au", "relative_intensity": 10, "raman_active": false, "kinetic_energy": "S 37%, B 35%, O 28%", "motion": "stretches S–O"}, {"frequency_cm-1": 969, "symmetry": "Ag", "relative_intensity": null, "raman_active": true, "kinetic_energy": "B 45%, O 28%, S 27%"}, {"frequency_cm-1": 985, "symmetry": "Ag", "relative_intensity": null, "raman_active": true, "kinetic_energy": "B 37%, S 32%, O 31%", "motion": "stretches S–O"}, {"frequency_cm-1": 1005, "symmetry": "Ag", "relative_intensity": null, "raman_active": true, "kinetic_energy": "O 65%, S 18%, B 17%", "motion": "stretches S–O and B–O"}, {"frequency_cm-1": 1012, "symmetry": "Au", "relative_intensity": 100, "raman_active": false, "kinetic_energy": "O 63%, S 21%, B 16%", "motion": "stretches S–O and B–O"}, {"frequency_cm-1": 1026, "symmetry": "Au", "relative_intensity": 55, "raman_active": false, "kinetic_energy": "O 69%, B 19%", "motion": "stretches B–O and S–O"}, {"frequency_cm-1": 1079, "symmetry": "Ag", "relative_intensity": null, "raman_active": true, "kinetic_energy": "O 96%", "motion": "stretches S–O"}, {"frequency_cm-1": 1136, "symmetry": "Au", "relative_intensity": 10, "raman_active": false, "kinetic_energy": "O 63%, S 21%, B 16%", "motion": "stretches S–O"}, {"frequency_cm-1": 1137, "symmetry": "Ag", "relative_intensity": null, "raman_active": true, "kinetic_energy": "O 60%, B 20%, S 20%", "motion": "stretches S–O"}, {"frequency_cm-1": 1147, "symmetry": "Au", "relative_intensity": 18, "raman_active": false, "kinetic_energy": "O 71%, S 23%", "motion": "stretches S–O"}, {"frequency_cm-1": 1162, "symmetry": "Au", "relative_intensity": 9, "raman_active": false, "kinetic_energy": "O 65%, S 24%", "motion": "stretches S–O"}, {"frequency_cm-1": 1210, "symmetry": "Ag", "relative_intensity": null, "raman_active": true, "kinetic_energy": "O 63%, S 37%", "motion": "stretches S–O"}, {"frequency_cm-1": 1341, "symmetry": "Au", "relative_intensity": 39, "raman_active": false, "kinetic_energy": "O 58%, S 42%", "motion": "stretches S–O"}, {"frequency_cm-1": 1350, "symmetry": "Ag", "relative_intensity": null, "raman_active": true, "kinetic_energy": "O 57%, S 43%", "motion": "stretches S–O"}, {"frequency_cm-1": 1378, "symmetry": "Au", "relative_intensity": 17, "raman_active": false, "kinetic_energy": "O 58%, S 42%", "motion": "stretches S–O"}, {"frequency_cm-1": 1380, "symmetry": "Ag", "relative_intensity": null, "raman_active": true, "kinetic_energy": "O 57%, S 42%", "motion": "stretches S–O"}]}, "structure": {"cell": {"a": 5.305, "b": 7.218, "c": 7.93, "alpha": 73.13, "beta": 70.89, "gamma": 85.53}, "sites": [["Cu", "1a", 0, 0, 0], ["B", "2i", 0.0976, 0.2751, 0.4642], ["S", "2i", 0.092, 0.42, 0.7502], ["S", "2i", 0.2818, 0.9918, 0.2947], ["O", "2i", 0.091, 0.072, 0.1966], ["O", "2i", 0.0826, 0.7351, 0.1049], ["O", "2i", 0.1062, 0.4221, 0.2917], ["O", "2i", 0.1802, 0.7944, 0.4338], ["O", "2i", 0.2139, 0.3558, 0.5725], ["O", "2i", 0.2817, 0.1201, 0.4176], ["O", "2i", 0.3003, 0.4877, 0.7926], ["O", "2i", 0.4516, 0.0328, 0.8121]], "relaxed_in": "r²SCAN", "starting_structure": "a measured one from the Crystallography Open Database"}, "ground_state": {"method": "r²SCAN", "program": "dft", "energy_above_hull_meV_per_atom": 0, "magnetic_order": "ferromagnetic", "kind_of_order_is_decided_in_this_method": false}, "notes_on_the_results": {"notes": ["The second strongest line, at 898 cm⁻¹, is 91% as strong as the strongest, so a small error could make them change places.", "The Born charges, as means over directions and each element's atoms, are 2.33 for Cu, 2.77 for B, 3.75 for S and −1.43 for O. A line's dipole needn't follow from the mean Born charges, since their principal values run from 1.82 to 2.96 for Cu, from 2.12 to 3.28 for B, from 2.92 to 4.66 for S and from −3.28 to −0.65 for O.", "The remaining notes are on the crystal's structure and ground state.", "The magnetic order is undecided, since the lowest states are too close to rank with confidence.", "Without a U, the gap in r²SCAN of a compound with moments on an open d shell can be several times too narrow."]}, "run_times": {"this_property": ["r²SCAN finite-difference Γ-point phonons with their ground state (23 atoms, 60 k-points, spin-polarised): 35 min on 16 vCPUs (AMD EPYC).", "r²SCAN single point with Berry-phase polarisation, 70 runs (23 atoms, 96 k-points, spin-polarised): 82 s to 2.0 min each on 16 vCPUs (AMD EPYC), summing to 2.0 h.", "HSE06 single point (23 atoms, 16 k-points, spin-polarised): 39 s on 16 vCPUs (AMD EPYC).", "HSE06 DFPT permittivity and Born charges with their ground state (23 atoms, 16 k-points, spin-polarised): 10 min on 32 vCPUs (AMD EPYC).", "Together these used 46 vCPU-hours."]}}